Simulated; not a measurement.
{"material": "amorphous SiO₂/largely crystalline HfO₂ with an oxide layer of 50% Li and 50% Nb", "family": "dipole layers between amorphous silica and largely crystalline hafnia", "design": {"dopant": "Li", "codopant": "Nb", "share": 50}, "added_cations_1e14_per_cm2": {"Li": 3.63, "Nb": 3.63}, "method": "Learned potentials made this structure. NEP89 quenched the two films, and PET-MAD relaxed them, and then, with every mass set to 25 u, melted the middle of the stack at 5000 K, held it at 3200 K for 4.5 ps, cooled it to 1400 K in 9 ps and then to 100 K, and relaxed it. r²SCAN at 500 eV (PAW, Γ point, dipole correction) then relaxed it for up to 12 steps, towards 0.12 eV/Å. Atoms tagged 0 stayed where the potentials put them, and those tagged 2 moved as one body. The undoped stacks' and crystalline oxides' values were calculated beforehand in the DFT code, with the same PAW files. A threshold shift is the vacuum step of a blank, which is the same stack with a layer of HfO₂, less this stack's.", "check_against_measurements": "This method missed its check: for six elements, differences between mean shifts were 0.32 V off, where 0.25 was allowed and predicting no change gives 0.44. That supports a large change's direction, and not its size. The other quantities are unchecked. No measured shift was compared for Li. No measured shift was compared for Nb.", "limits": "There is no silicon channel, gate metal or fixed charge, and the layer was put at the interface by hand. The potentials have no explicit long-range electrostatics. PET-MAD's energies favour large dipoles more than r²SCAN's do, so it probably exaggerates differences between layers. The slab's free faces can set its gap. The melt's height is fixed by an assumed volume for each oxide, which the added thickness mostly repeats.", "note": "This is one small glass. Its step scatters from glass to glass by 0.6 to 1.2 V, depending on the layer, so only the mean of many is a prediction. A state's shares are as the DFT code divides it among the atoms, and another division would give other shares.", "zero_of_the_shifts": "The blank only adds HfO₂ to HfO₂, which should shift nothing, yet its vacuum step lies 0.26 ± 0.05 V from that of the stack with no layer, for an unknown cause. So the zero of these shifts is unsure by about that much, and those from the blank were mostly more negative than the measured ones.", "threshold_shift_of_all_cells_V": {"mean": -0.575, "standard_error": 0.079, "cells": 125, "mean_from_the_stack_with_no_layer": -0.315}, "r2SCAN": {"vacuum_step_hafnia_less_silica_eV": -0.501, "slab_gap_eV": 2.804, "highest_filled_state_shares": {"Si": 0.0, "O": 0.95, "Hf": 0.05, "Li": 0.0, "Nb": 0.0}, "lowest_empty_state_shares": {"Si": 0.02, "O": 0.33, "Hf": 0.02, "Li": 0.0, "Nb": 0.63}, "threshold_shift_V": -1.521, "largest_force_left_eV_per_angstrom": 0.103, "dopants": {"Li": {"effective_coordination_number": 3.41, "oxygen_bond_angstrom": 1.974, "share_of_its_oxygens_on_Si": 0.62, "share_of_its_oxygens_on_Hf": 0.54}, "Nb": {"effective_coordination_number": 4.6, "oxygen_bond_angstrom": 1.916, "share_of_its_oxygens_on_Si": 0.35, "share_of_its_oxygens_on_Hf": 0.53}}, "Si_O_Si_bridges": 42, "oxygens_on_one_Si": 12, "O_O_bonds": 0}, "structure_from_the_learned_potentials": {"cell_angstrom": [10.5, 10.5, 28.0], "elements": "Si O Si O Si O Si Si O O O Si O Si O O O Si O O O O Si O Si O O O O Si O O O O O O Si Si Si Si Si O O O O O Si O O O O O O O O O Si O O O Si Si O O O Si O Si O O Si Si O O Hf Hf O O Hf O Hf O O O O Hf Hf O Hf O Hf O O Hf O O O O O Hf O Hf O O O O Hf O O O O Hf O O Hf O O Hf Hf O O Hf O Hf Hf O Hf O O O Hf O O O Hf O O O O O O Hf Hf O O O O O Li Nb Li Li O Li O O Nb Nb O Nb O O O O", "tags": "01010000111111011111110110011001001011101000011110000010000101001101001012122112212112211222111221112121111122121111221112221212122122122212122211111111111111111111", "positions_angstrom": [[3.743, 9.258, 7.1], [4.868, 3.901, 10.733], [0.996, 9.025, 6.258], [3.663, 1.561, 10.581], [5.669, 6.847, 7.266], [3.729, 0.395, 7.313], [1.188, 6.043, 5.939], [9.689, 3.949, 5.707], [9.368, 9.087, 12.31], [1.842, 7.933, 12.7], [0.773, 2.781, 14.165], [8.712, 1.232, 9.153], [1.223, 7.664, 10.075], [1.513, 4.259, 10.564], [6.398, 7.084, 8.691], [0.997, 0.68, 15.65], [2.768, 9.373, 14.575], [2.402, 10.366, 15.785], [0.188, 4.654, 9.778], [8.533, 10.468, 10.195], [6.019, 5.108, 12.643], [1.232, 3.095, 11.599], [3.985, 4.706, 6.06], [7.162, 10.422, 12.74], [1.852, 2.501, 12.993], [5.349, 4.508, 5.134], [6.988, 3.467, 6.968], [9.026, 2.551, 10.058], [3.951, 9.843, 11.941], [10.188, 5.199, 8.373], [9.614, 4.097, 7.334], [1.946, 0.894, 12.544], [8.946, 6.193, 8.657], [3.477, 3.138, 6.298], [2.019, 5.567, 11.411], [4.702, 2.614, 8.38], [6.349, 4.216, 11.32], [8.842, 7.519, 12.195], [3.986, 2.916, 9.783], [4.295, 1.884, 6.996], [8.744, 2.698, 11.66], [2.595, 9.152, 5.95], [4.532, 5.652, 7.31], [8.241, 4.316, 5.002], [0.747, 9.041, 7.869], [2.643, 3.782, 9.512], [1.214, 6.992, 11.547], [7.946, 7.43, 10.838], [10.2, 6.658, 12.006], [8.18, 1.117, 5.964], [0.695, 7.567, 5.591], [9.844, 1.242, 7.973], [0.072, 10.287, 5.77], [0.232, 5.026, 5.121], [1.897, 10.156, 10.166], [2.716, 5.594, 5.535], [6.854, 4.629, 5.816], [5.634, 1.477, 6.183], [7.288, 1.22, 8.374], [7.086, 2.832, 11.716], [9.772, 1.103, 6.322], [8.542, 10.399, 11.826], [5.046, 8.304, 6.763], [3.22, 8.6, 8.493], [7.19, 5.026, 10.22], [7.625, 6.456, 9.57], [6.85, 6.189, 6.326], [1.754, 8.881, 9.154], [0.929, 5.877, 7.55], [10.278, 2.436, 5.523], [2.847, 0.361, 11.292], [7.044, 1.832, 6.878], [7.002, 8.647, 18.393], [3.13, 3.005, 20.985], [5.222, 1.237, 17.263], [1.882, 6.497, 22.572], [5.985, 4.751, 22.996], [7.04, 4.261, 18.016], [3.077, 9.855, 18.903], [0.735, 4.748, 22.998], [1.882, 2.999, 22.572], [4.613, 9.836, 17.44], [8.38, 2.998, 20.986], [7.077, 1.246, 18.194], [9.494, 2.935, 17.085], [9.794, 8.247, 21.468], [7.132, 2.999, 22.572], [5.262, 4.89, 15.325], [2.866, 2.958, 18.859], [0.738, 8.248, 22.992], [4.544, 8.251, 21.467], [5.659, 10.001, 21.182], [4.297, 1.261, 19.2], [9.472, 3.451, 14.648], [1.52, 3.116, 17.239], [0.737, 1.25, 22.995], [8.379, 6.502, 20.985], [9.527, 1.303, 19.289], [1.863, 4.735, 19.149], [5.795, 8.268, 16.995], [3.178, 4.753, 22.944], [5.316, 4.824, 17.461], [0.408, 6.496, 21.182], [9.241, 3.819, 12.672], [1.747, 8.276, 19.22], [4.352, 4.806, 19.263], [8.348, 9.988, 18.88], [9.64, 8.472, 19.345], [0.41, 3.0, 21.182], [3.128, 9.998, 20.984], [9.445, 6.523, 17.483], [9.795, 4.747, 21.469], [7.097, 6.933, 16.019], [7.934, 4.896, 14.815], [0.271, 1.318, 17.45], [2.032, 9.44, 17.107], [8.429, 1.253, 22.944], [1.881, 9.998, 22.569], [0.316, 8.215, 17.722], [1.773, 1.13, 18.81], [4.517, 6.693, 17.373], [9.795, 1.25, 21.468], [5.986, 1.249, 22.997], [7.13, 6.5, 22.571], [8.302, 2.986, 18.818], [3.179, 8.249, 22.942], [2.965, 6.593, 18.909], [3.178, 1.251, 22.937], [4.258, 8.23, 19.399], [8.426, 4.75, 22.94], [4.544, 4.751, 21.469], [9.665, 4.436, 19.286], [8.43, 8.25, 22.944], [8.378, 10.001, 20.986], [0.378, 4.794, 17.726], [5.658, 3.0, 21.183], [3.129, 6.5, 20.985], [5.987, 8.252, 22.995], [5.865, 1.821, 15.211], [0.406, 9.998, 21.182], [6.753, 9.792, 15.779], [4.546, 1.249, 21.466], [7.132, 10.0, 22.573], [5.658, 6.502, 21.181], [10.154, 8.003, 15.459], [9.723, 10.039, 17.375], [5.161, 7.636, 14.354], [8.602, 1.579, 14.893], [0.869, 9.342, 13.774], [7.095, 0.61, 14.577], [4.72, 3.175, 14.488], [3.896, 5.214, 11.996], [3.23, 3.114, 13.484], [2.292, 2.58, 15.543], [8.058, 7.108, 13.536], [10.358, 5.059, 15.577], [6.347, 6.007, 14.333], [3.784, 8.325, 13.079], [3.461, 1.051, 16.055], [9.077, 6.552, 15.665], [9.267, 1.274, 12.27], [4.185, 7.054, 11.932], [1.512, 6.507, 17.421], [4.307, 3.099, 17.325]]}, "structure_after_r2SCAN": {"cell_angstrom": [10.5, 10.5, 28.0], "elements": "Si O Si O Si O Si Si O O O Si O Si O O O Si O O O O Si O Si O O O O Si O O O O O O Si Si Si Si Si O O O O O Si O O O O O O O O O Si O O O Si Si O O O Si O Si O O Si Si O O Hf Hf O O Hf O Hf O O O O Hf Hf O Hf O Hf O O Hf O O O O O Hf O Hf O O O O Hf O O O O Hf O O Hf O O Hf Hf O O Hf O Hf Hf O Hf O O O Hf O O O Hf O O O O O O Hf Hf O O O O O Li Nb Li Li O Li O O Nb Nb O Nb O O O O", "tags": "01010000111111011111110110011001001011101000011110000010000101001101001012122112212112211222111221112121111122121111221112221212122122122212122211111111111111111111", "positions_angstrom": [[3.743, 9.258, 7.1], [4.875, 3.804, 10.768], [0.996, 9.025, 6.258], [3.734, 1.427, 10.506], [5.669, 6.847, 7.266], [3.729, 0.395, 7.313], [1.188, 6.043, 5.939], [9.689, 3.949, 5.707], [9.439, 8.983, 12.194], [1.871, 7.754, 12.672], [0.91, 2.783, 14.095], [8.714, 1.198, 9.142], [1.279, 7.568, 10.04], [1.493, 4.132, 10.514], [6.398, 7.084, 8.691], [1.175, 0.649, 15.465], [2.861, 9.194, 14.468], [2.563, 10.312, 15.587], [0.183, 4.586, 9.743], [8.556, 10.399, 10.133], [6.209, 5.084, 12.57], [1.197, 2.922, 11.497], [3.985, 4.706, 6.06], [7.245, 10.272, 12.701], [1.933, 2.466, 12.889], [5.349, 4.508, 5.134], [6.988, 3.467, 6.968], [9.051, 2.504, 10.039], [3.969, 9.619, 11.762], [10.188, 5.199, 8.373], [9.614, 4.097, 7.334], [2.154, 0.858, 12.554], [8.946, 6.193, 8.657], [3.477, 3.138, 6.298], [1.991, 5.41, 11.392], [4.702, 2.614, 8.38], [6.383, 4.144, 11.262], [8.877, 7.437, 12.142], [4.003, 2.84, 9.797], [4.295, 1.884, 6.996], [8.77, 2.615, 11.638], [2.595, 9.152, 5.95], [4.532, 5.652, 7.31], [8.241, 4.316, 5.002], [0.747, 9.041, 7.869], [2.646, 3.669, 9.489], [1.232, 6.855, 11.498], [7.892, 7.322, 10.855], [10.201, 6.541, 11.912], [8.18, 1.117, 5.964], [0.695, 7.567, 5.591], [9.844, 1.242, 7.973], [0.072, 10.287, 5.77], [0.232, 5.026, 5.121], [1.85, 10.106, 10.18], [2.716, 5.594, 5.535], [6.854, 4.629, 5.816], [5.634, 1.477, 6.183], [7.288, 1.22, 8.374], [7.115, 2.754, 11.663], [9.772, 1.103, 6.322], [8.599, 10.301, 11.762], [5.046, 8.304, 6.763], [3.22, 8.6, 8.493], [7.16, 4.927, 10.089], [7.603, 6.396, 9.552], [6.85, 6.189, 6.326], [1.748, 8.839, 9.158], [0.929, 5.877, 7.55], [10.278, 2.436, 5.523], [2.908, 0.253, 11.251], [7.044, 1.832, 6.878], [7.211, 8.561, 18.417], [3.373, 2.933, 20.786], [5.447, 1.135, 17.068], [2.125, 6.425, 22.373], [6.228, 4.68, 22.796], [7.246, 4.168, 17.829], [3.243, 9.808, 18.724], [0.978, 4.676, 22.799], [2.125, 2.927, 22.372], [4.723, 9.79, 17.256], [8.623, 2.927, 20.787], [7.286, 1.183, 18.036], [9.689, 2.858, 16.903], [10.036, 8.175, 21.268], [7.375, 2.928, 22.373], [5.36, 4.786, 15.149], [3.103, 2.894, 18.676], [0.98, 8.176, 22.793], [4.787, 8.179, 21.268], [5.902, 9.929, 20.983], [4.517, 1.194, 19.009], [9.576, 3.377, 14.618], [1.721, 3.04, 17.087], [0.98, 1.178, 22.796], [8.622, 6.431, 20.786], [9.757, 1.234, 19.097], [2.078, 4.668, 18.962], [5.884, 8.177, 17.151], [3.421, 4.681, 22.745], [5.521, 4.722, 17.261], [0.651, 6.424, 20.983], [9.283, 3.727, 12.643], [1.99, 8.193, 19.035], [4.569, 4.684, 19.071], [8.562, 9.94, 18.702], [9.879, 8.434, 19.157], [0.653, 2.928, 20.982], [3.371, 9.927, 20.785], [9.585, 6.464, 17.387], [10.038, 4.676, 21.27], [7.139, 6.835, 16.007], [8.074, 4.844, 14.804], [0.475, 1.234, 17.285], [2.161, 9.438, 16.944], [8.672, 1.181, 22.744], [2.124, 9.926, 22.37], [0.509, 8.151, 17.544], [1.993, 1.062, 18.639], [4.62, 6.543, 17.199], [10.038, 1.178, 21.269], [6.229, 1.178, 22.798], [7.373, 6.428, 22.372], [8.504, 2.912, 18.647], [3.422, 8.178, 22.743], [3.148, 6.49, 18.717], [3.421, 1.18, 22.738], [4.549, 8.153, 19.117], [8.669, 4.679, 22.741], [4.787, 4.679, 21.269], [9.876, 4.354, 19.096], [8.672, 8.178, 22.745], [8.621, 9.929, 20.787], [0.578, 4.721, 17.552], [5.901, 2.928, 20.984], [3.372, 6.428, 20.786], [6.23, 8.181, 22.795], [6.07, 1.747, 15.048], [0.649, 9.927, 20.983], [6.876, 9.766, 15.845], [4.789, 1.178, 21.267], [7.375, 9.928, 22.374], [5.901, 6.43, 20.981], [10.298, 7.889, 15.33], [9.897, 9.97, 17.17], [5.29, 7.588, 14.204], [8.793, 1.444, 14.836], [0.91, 8.761, 14.005], [7.286, 0.478, 14.532], [4.783, 3.018, 14.361], [3.752, 4.866, 12.242], [3.308, 3.21, 13.23], [2.384, 2.474, 15.425], [8.153, 7.064, 13.53], [10.491, 5.013, 15.463], [6.428, 5.996, 14.251], [3.832, 8.155, 12.974], [3.662, 0.977, 15.776], [9.154, 6.459, 15.6], [9.307, 1.182, 12.208], [4.154, 6.748, 11.982], [1.679, 6.441, 17.238], [4.526, 2.994, 17.119]]}, "run_times": ["melt and quench of 2 cells with the learned potential PET-MAD, 64 runs (164 atoms): 2,127 to 5,883 s each on 4 vCPUs (AMD EPYC, Intel Xeon).", "r²SCAN relaxation, 125 runs (164 atoms): 100 to 627 s each on 16 vCPUs (AMD EPYC, Intel Xeon).", "HSE06 single point, 4 runs (164 atoms): 667 to 823 s each on 16 vCPUs (AMD EPYC, Intel Xeon)."]}